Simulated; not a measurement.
{"formula": "Na3Ce2InS6", "space_group": "C2/m", "property": "effective masses", "method": {"name": "r²SCAN without spin–orbit coupling or phonons, as the bare bands' conductivity masses, averaged over each edge's carriers at 300 K", "program": "The DFT code and BoltzTraP2 26.3.1", "known_error": "We have no test on magnets or on bands as narrow as its holes', whose masses depend strongly on the functional, and whose real carriers often hop as small polarons."}, "notes": ["A carrier's mass is the harmonic mean over directions.", "The distance to the next band is the least at one k-point, among the states within 0.1 eV of the edge.", "Spin–orbit coupling on its heavy atoms can change the masses markedly.", "The moments are held in their order, which a real crystal may have lost at 300 K. Another order, even of nearly the same energy, can halve or double a heavy mass.", "Values are capped at 50 mₑ. A heavier mass is only rough, and the interpolation's noise can make it far too light.", "Coordinates of k are in the reciprocal axes of the conventional cell.", "The remaining notes are on the crystal's structure and ground state.", "r²SCAN leaves the 4f electron of trivalent Ce at the Fermi level, which can make an insulator a metal. A partly filled 4f shell has several states in r²SCAN, and a calculation can end in one that is up to 0.1 eV per atom above the lowest.", "Beside the open 4f shell of trivalent Ce, Eu or Yb, the gap in r²SCAN usually opens at the 4f levels, and was 4 to 8 times too narrow in our tests on five oxides.", "r²SCAN can choose the wrong magnetic order, or give one to a crystal that really has none."], "caution": "Some of these results are doubtful; see the notes after them.", "values": {"electron_mass_mₑ": 0.76, "electron_masses_by_direction_mₑ": {"at 3° from a": 0.52, "along b": 0.6, "at 3° from the normal to the ab plane": 2.9}, "electron_density_of_states_mass_mₑ": 1.4, "effective_density_of_conduction_states_at_300_K_per_cm3": 4.2e+19, "conduction_bottom_at": "near k = (0.32, 1, −0.33)", "distance_to_the_next_conduction_band_of_its_spin_eV": 0.67, "hole_mass_mₑ": "over 50", "hole_masses_by_direction_mₑ": {"at 6° from c": "over 50", "at 6° from the normal to the bc plane": "over 50", "along b": "over 50"}, "hole_density_of_states_mass_mₑ": 37, "effective_density_of_valence_states_at_300_K_per_cm3": 5.7e+21, "valence_top_at": "Γ", "distance_to_the_next_valence_band_of_its_spin_eV": 2.07}, "structure": {"cell": {"a": 7.004, "b": 12.147, "c": 7.075, "beta": 109.26}, "sites": [["Na", "2a", 0, 0, 0], ["Na", "4g", 0, 0.3359, 0], ["Ce", "4h", 0, 0.1671, 0.5], ["In", "2d", 0, 0.5, 0.5], ["S", "4i", 0.2614, 0, 0.7287], ["S", "8j", 0.2359, 0.342, 0.7334]], "relaxed_in": "r²SCAN", "starting_structure": "a calculated one from the Alexandria database"}, "ground_state": {"method": "r²SCAN", "program": "dft", "energy_above_hull_meV_per_atom": 36, "magnetic_order": "antiferromagnetic", "kind_of_order_is_decided_in_this_method": false}, "notes_on_the_results": {"notes": ["Holes, whose edge lies at Γ: 730 mₑ at 6° from c, 2600 at 6° from the normal to the bc plane and 2700 along b, with a harmonic mean of 1400. Their density-of-states mass, with all bands and valleys, is 37.2 mₑ. At the edge's own wavevector, the next band of its spin lies 2.07 eV lower. Among the states within 0.1 eV of the edge, that vertical distance is no smaller.", "HSE06 puts the valence top near k = (0.33, 1, −0.33), so the holes' masses may differ from these.", "The gap of these bands, 0.38 eV, is well under HSE06's, 2.49, so their edges may be other states than the real ones, or have other shapes.", "The conduction band may be cerium's 4f, which r²SCAN misplaces.", "The remaining notes are on the crystal's structure and ground state.", "The magnetic order is undecided, since the states that were compared may fill their orbitals differently."]}, "run_times": {"this_property": ["r²SCAN single point with band energies, 6 runs (12 atoms, 135 k-points, spin-polarised): from 60 s (bands at 259 k-points) to 3.1 min (bands at 320 k-points) on 16 vCPUs, summing to 11 min.", "BoltzTraP2, band interpolation and Boltzmann transport (12 atoms, 4 bands, 575 irreducible k-points): 5 s on 4 vCPUs (AMD EPYC).", "Together these used 3.0 vCPU-hours."]}}